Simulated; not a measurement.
{"formula": "SrAg2Au", "space_group": "R3m", "property": "Mössbauer parameters", "of": {"nucleus": "197Au"}, "method": {"name": "r²SCAN", "program": "dft", "known_error": "Those of linear gold(I) were 11 to 38% too small, and those of square-planar gold(III) up to 1.9 mm/s off, most of all where the measured one is near zero."}, "notes": ["Spin–orbit coupling is left out, which can move the gradients at and beside Au. In our tests it moved some heavy elements' by next to nothing, and Bi's in Bi₂Se₃ by over half.", "The line was fitted to shifts from −1.47 to +2.45 mm/s, so one outside that range may be further off."], "structure": {"cell": {"a": 4.704, "c": 15.396}, "sites": [["Sr", "3a", 0, 0, 0], ["Ag", "3a", 0, 0, 0.2048], ["Ag", "3a", 0, 0, 0.501], ["Au", "3a", 0, 0, 0.7915]], "relaxed_in": "r²SCAN", "starting_structure": "a calculated one from the Alexandria database"}, "values": {"sites": {"Au": {"isomer_shift_mm_per_s": null, "quadrupole_splitting_mm_per_s": 2.3, "Vzz_1e21_V_per_m2": 21.7, "asymmetry": 0, "Vzz_axis": "along c"}}}, "ground_state": {"method": "r²SCAN", "program": "dft", "energy_above_hull_meV_per_atom": 71, "magnetic_order": "none"}, "notes_on_the_results": {"notes": ["The parameters are for atoms at rest. Velocities are for the γ ray of 77.3 keV. The splitting has the sign of eQVzz, for the ground level's tabulated quadrupole moment Q of +547 mb (Stone, IAEA, INDC(NDS)-0833, 2021).", "At Au the isomer shift comes out as +4.95 mm/s.", "By Löwdin's projections in the DFT code, Au's d orbitals hold 9.76 electrons, and dxy + dx²−y² − (dxz + dyz)/2 − dz² is −0.01, with z along the axis of Vzz. These counts move charge from anions to cations, so they compare only between sites with like neighbours, and to about 0.03 electron. A positive imbalance makes Vzz more positive, but uneven p orbitals, which aren't counted, often outweigh it.", "The isomer shift is against a source in Pt, from the density at the nucleus by a straight line that is fitted to the measured shifts of 12 sites. It misses those by nearly a fifth of their range, so the shift isn't given as a value."]}, "run_times": {"this_property": ["r²SCAN single point with electric field gradients (4 atoms, 12,096 k-points): 96 s on 4 vCPUs (Intel Xeon).", "r²SCAN single point with electric field gradients on a coarser k-mesh as a check (4 atoms, 5,324 k-points): 47 s on 4 vCPUs (Intel Xeon).", "r²SCAN single point (4 atoms, 2,646 k-points): 27 s on 4 vCPUs (AMD EPYC).", "Together these used 11 vCPU-minutes."]}}